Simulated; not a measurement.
{"material": "amorphous SiO₂/largely crystalline HfO₂ with an oxide layer of Yb", "family": "dipole layers between amorphous silica and largely crystalline hafnia", "design": {"dopant": "Yb", "codopant": null, "share": 50}, "added_cations_1e14_per_cm2": {"Yb": 7.26}, "method": "Learned potentials made this structure. NEP89 quenched the two films, and PET-MAD relaxed them, and then, with every mass set to 25 u, melted the middle of the stack at 5000 K, held it at 3200 K for 4.5 ps, cooled it to 1400 K in 9 ps and then to 100 K, and relaxed it. r²SCAN in VASP at 420 eV (PAW, Γ point, dipole correction) then relaxed it for up to 12 steps, towards 0.12 eV/Å. Atoms tagged 0 stayed where the potentials put them, and those tagged 2 moved as one body. A threshold shift is the vacuum step of a blank, which is the same stack with a layer of HfO₂, less this stack's. The learned potential is poor for open 4f shells, so it melted Lu in place of Yb, and only the DFT relaxation tells the two apart. There Yb is trivalent, with its 4f electrons held in the core, so their levels are left out of the gap. Our DFT code has no PAW file of Eu, Gd or Yb with 4f in the core, so VASP calculated these cells. The undoped ones are our DFT code's.", "check_against_measurements": "This method missed its check: for six elements, differences between mean shifts were 0.32 V off, where 0.25 was allowed and predicting no change gives 0.44. That supports a large change's direction, and not its size. The other quantities are unchecked. No measured shift was compared for Yb.", "limits": "There is no silicon channel, gate metal or fixed charge, and the layer was put at the interface by hand. The potentials have no explicit long-range electrostatics. PET-MAD's energies favour large dipoles more than r²SCAN's do, so it probably exaggerates differences between layers. The slab's free faces can set its gap. The melt's height is fixed by an assumed volume for each oxide, which the added thickness mostly repeats.", "note": "This is one small glass. Its step scatters from glass to glass by 0.6 to 1.2 V, depending on the layer, so only the mean of many is a prediction. A state's shares are of its weight inside VASP's PAW spheres, and another division would give other shares.", "zero_of_the_shifts": "The blank only adds HfO₂ to HfO₂, which should shift nothing, yet its vacuum step lies 0.26 ± 0.05 V from that of the stack with no layer, for an unknown cause. So the zero of these shifts is unsure by about that much, and those from the blank were mostly more negative than the measured ones.", "threshold_shift_of_all_cells_V": {"mean": -0.272, "standard_error": 0.088, "cells": 127, "mean_from_the_stack_with_no_layer": -0.004}, "r2SCAN": {"vacuum_step_hafnia_less_silica_eV": -1.766, "slab_gap_eV": 4.465, "highest_filled_state_shares": {"O": 0.94, "Si": 0.0, "Hf": 0.05, "Yb": 0.0}, "lowest_empty_state_shares": {"O": 0.16, "Si": 0.0, "Hf": 0.78, "Yb": 0.06}, "threshold_shift_V": 0.768, "largest_force_left_eV_per_angstrom": 0.238, "dopants": {"Yb": {"effective_coordination_number": 4.93, "oxygen_bond_angstrom": 2.192, "share_of_its_oxygens_on_Si": 0.55, "share_of_its_oxygens_on_Hf": 0.67}}, "Si_O_Si_bridges": 38, "oxygens_on_one_Si": 20, "O_O_bonds": 0}, "structure_from_the_learned_potentials": {"cell_angstrom": [10.5, 10.5, 29.0], "elements": "O O Si Si Si Si O Si O O O Si O O O O O O O O Si Si Si Si O O O O O O O Si O O O O O O Si O Si O O O Si Si Si Si O O Si Si Si O O O Si O O O O O O Si Si Si O O O O O O Hf O O O Hf O Hf O O Hf Hf O Hf O O O O Hf O Hf Hf O O O O O O O O O O O O O O O O Hf O O Hf Hf O Hf O O O O Hf Hf Hf O Hf Hf Hf Hf O O O O O O Hf O O O O Hf Hf O O Hf Yb O O Yb O Yb O Yb O O Yb Yb Yb O O O O O O Yb", "tags": "01000011111001110101001001000010001001101101101111101111101100010011000011211122222122212221112211222121211111121222211212121221121122211211212111111111111111111111", "positions_angstrom": [[1.488, 1.186, 6.843], [3.893, 1.088, 10.317], [5.208, 3.607, 6.187], [2.001, 6.512, 8.408], [0.108, 1.765, 7.538], [2.524, 10.424, 6.617], [0.263, 1.732, 11.628], [9.142, 8.584, 14.843], [5.043, 2.048, 12.591], [4.917, 9.898, 12.167], [2.72, 7.319, 14.537], [10.142, 4.735, 7.838], [2.964, 9.984, 8.136], [8.904, 7.663, 10.108], [4.718, 9.235, 9.667], [0.098, 7.854, 15.084], [0.076, 7.246, 5.044], [8.494, 5.631, 13.78], [6.92, 10.474, 6.056], [5.462, 7.389, 11.418], [5.449, 0.636, 6.39], [6.545, 5.991, 6.329], [4.713, 5.943, 11.453], [3.738, 6.014, 6.052], [5.057, 3.62, 7.804], [6.727, 3.931, 9.821], [7.717, 6.801, 5.573], [5.443, 2.107, 5.71], [2.614, 6.814, 5.22], [1.752, 9.341, 5.686], [2.13, 7.158, 9.851], [5.653, 4.68, 8.867], [9.348, 0.839, 7.028], [1.266, 7.563, 7.412], [7.084, 9.376, 10.779], [9.539, 5.99, 7.017], [3.376, 6.123, 7.637], [1.963, 8.646, 12.044], [8.261, 3.715, 10.202], [9.103, 8.836, 6.159], [5.55, 8.954, 11.006], [0.319, 1.682, 9.111], [10.342, 3.314, 7.057], [8.523, 2.133, 10.303], [7.545, 2.357, 15.43], [9.23, 7.217, 5.973], [4.208, 0.86, 11.962], [5.381, 9.521, 19.261], [4.621, 5.337, 9.934], [9.175, 4.444, 9.103], [9.894, 1.263, 10.372], [4.172, 0.146, 9.015], [1.947, 7.191, 11.446], [8.937, 8.616, 13.267], [8.662, 4.392, 11.653], [0.655, 6.386, 12.095], [8.914, 4.143, 13.278], [7.96, 9.428, 8.253], [2.803, 0.748, 12.828], [9.505, 10.215, 10.282], [6.523, 4.466, 5.761], [3.907, 4.44, 5.624], [3.986, 0.092, 5.87], [8.369, 9.138, 9.805], [1.427, 7.761, 5.795], [8.323, 10.082, 6.826], [5.469, 4.994, 12.467], [3.147, 6.155, 11.996], [5.176, 6.732, 5.862], [1.083, 5.178, 8.448], [6.45, 5.825, 7.98], [5.37, 0.556, 8.009], [9.574, 3.643, 17.605], [2.294, 5.602, 20.333], [7.54, 4.225, 22.134], [4.188, 8.485, 19.674], [7.805, 1.772, 19.755], [3.949, 5.415, 18.028], [7.541, 8.006, 23.513], [0.545, 6.759, 21.931], [4.04, 4.231, 22.143], [5.791, 5.342, 22.417], [4.038, 8.009, 23.519], [9.441, 7.343, 18.599], [5.791, 0.097, 22.426], [0.54, 4.23, 22.143], [9.29, 1.46, 23.906], [9.007, 2.235, 16.196], [2.289, 1.465, 23.913], [4.04, 2.761, 23.537], [5.79, 1.462, 23.903], [0.436, 6.425, 19.815], [7.655, 6.784, 19.416], [7.725, 3.467, 18.452], [2.29, 9.157, 23.95], [2.29, 3.909, 23.956], [4.141, 8.26, 16.966], [5.182, 5.641, 15.251], [9.287, 3.905, 23.955], [0.543, 9.484, 22.133], [4.033, 1.512, 21.95], [5.76, 2.762, 19.797], [2.289, 6.715, 23.896], [5.761, 0.164, 20.359], [7.539, 1.507, 21.948], [9.14, 5.584, 20.323], [4.131, 2.858, 17.81], [6.648, 8.597, 18.806], [6.889, 5.888, 17.826], [5.824, 4.06, 18.181], [0.587, 4.937, 18.406], [4.028, 6.76, 21.933], [0.292, 0.726, 16.319], [0.542, 8.007, 23.518], [5.792, 9.153, 23.945], [2.29, 0.103, 22.431], [7.54, 9.48, 22.127], [5.754, 5.662, 20.12], [2.214, 2.694, 19.483], [4.039, 9.484, 22.133], [3.725, 6.611, 16.109], [0.54, 2.76, 23.538], [4.043, 1.651, 19.672], [9.292, 6.71, 23.885], [0.597, 1.226, 19.861], [9.29, 5.341, 22.417], [2.29, 5.347, 22.422], [3.962, 6.538, 19.769], [9.293, 0.379, 20.387], [5.793, 3.907, 23.956], [0.939, 2.673, 16.932], [2.447, 0.242, 20.237], [5.788, 6.713, 23.884], [0.542, 1.512, 21.95], [7.54, 2.758, 23.534], [1.647, 7.5, 18.504], [1.975, 5.356, 16.163], [9.289, 9.15, 23.943], [2.768, 3.635, 13.735], [1.357, 2.166, 13.158], [9.292, 0.097, 22.426], [0.615, 0.109, 18.219], [7.539, 6.754, 21.929], [2.343, 3.87, 17.805], [7.186, 9.9, 16.688], [7.523, 0.666, 18.239], [7.892, 3.039, 13.934], [1.966, 9.324, 14.023], [9.261, 5.225, 16.444], [7.306, 5.854, 15.635], [4.527, 0.095, 18.303], [4.96, 3.645, 13.879], [6.773, 0.97, 15.366], [9.225, 9.958, 15.8], [0.246, 6.694, 16.856], [9.1, 6.955, 12.027], [1.682, 5.465, 13.869], [0.632, 0.818, 14.32], [0.004, 3.853, 13.575], [6.551, 3.546, 16.056], [1.923, 10.042, 16.111], [7.84, 7.941, 15.65], [9.759, 2.642, 19.392], [2.6, 9.418, 18.051]]}, "structure_after_r2SCAN": {"cell_angstrom": [10.5, 10.5, 29.0], "elements": "O O Si Si Si Si O Si O O O Si O O O O O O O O Si Si Si Si O O O O O O O Si O O O O O O Si O Si O O O Si Si Si Si O O Si Si Si O O O Si O O O O O O Si Si Si O O O O O O Hf O O O Hf O Hf O O Hf Hf O Hf O O O O Hf O Hf Hf O O O O O O O O O O O O O O O O Hf O O Hf Hf O Hf O O O O Hf Hf Hf O Hf Hf Hf Hf O O O O O O Hf O O O O Hf Hf O O Hf Yb O O Yb O Yb O Yb O O Yb Yb Yb O O O O O O Yb", "tags": "01000011111001110101001001000010001001101101101111101111101100010011000011211122222122212221112211222121211111121222211212121221121122211211212111111111111111111111", "positions_angstrom": [[1.488, 1.186, 6.843], [3.908, 1.096, 10.313], [5.208, 3.607, 6.187], [2.001, 6.512, 8.408], [0.108, 1.765, 7.538], [2.524, 10.424, 6.617], [0.282, 1.72, 11.632], [9.235, 8.599, 14.814], [5.133, 2.054, 12.543], [4.956, 9.904, 12.164], [2.81, 7.312, 14.514], [10.142, 4.735, 7.838], [2.964, 9.984, 8.136], [8.939, 7.666, 10.09], [4.726, 9.237, 9.67], [0.192, 7.866, 15.026], [0.076, 7.246, 5.044], [8.565, 5.628, 13.766], [6.92, 10.474, 6.056], [5.491, 7.395, 11.411], [5.449, 0.636, 6.39], [6.545, 5.991, 6.329], [4.725, 5.961, 11.434], [3.738, 6.014, 6.052], [5.057, 3.62, 7.804], [6.728, 3.937, 9.83], [7.717, 6.801, 5.573], [5.443, 2.107, 5.71], [2.614, 6.814, 5.22], [1.752, 9.341, 5.686], [2.132, 7.174, 9.84], [5.653, 4.68, 8.867], [9.348, 0.839, 7.028], [1.266, 7.563, 7.412], [7.115, 9.371, 10.771], [9.539, 5.99, 7.017], [3.376, 6.123, 7.637], [2.0, 8.677, 12.028], [8.266, 3.709, 10.192], [9.103, 8.836, 6.159], [5.58, 8.959, 10.994], [0.33, 1.699, 9.111], [10.342, 3.314, 7.057], [8.535, 2.128, 10.304], [7.663, 2.334, 15.399], [9.23, 7.217, 5.973], [4.264, 0.874, 11.94], [5.471, 9.46, 19.179], [4.617, 5.346, 9.925], [9.17, 4.442, 9.094], [9.913, 1.264, 10.369], [4.172, 0.146, 9.015], [1.96, 7.223, 11.429], [8.974, 8.636, 13.246], [8.7, 4.389, 11.635], [0.674, 6.426, 12.089], [8.993, 4.146, 13.245], [7.96, 9.428, 8.253], [2.866, 0.778, 12.815], [9.535, 10.215, 10.263], [6.523, 4.466, 5.761], [3.907, 4.44, 5.624], [3.986, 0.092, 5.87], [8.397, 9.141, 9.792], [1.427, 7.761, 5.795], [8.323, 10.082, 6.826], [5.468, 5.001, 12.447], [3.162, 6.184, 11.979], [5.176, 6.732, 5.862], [1.083, 5.178, 8.448], [6.45, 5.825, 7.98], [5.37, 0.556, 8.009], [9.691, 3.625, 17.557], [2.422, 5.58, 20.231], [7.665, 4.186, 22.026], [4.271, 8.433, 19.595], [7.941, 1.75, 19.671], [4.061, 5.362, 17.964], [7.666, 7.967, 23.404], [0.671, 6.72, 21.823], [4.166, 4.192, 22.035], [5.916, 5.303, 22.309], [4.164, 7.97, 23.41], [9.53, 7.288, 18.52], [5.916, 0.059, 22.317], [0.666, 4.191, 22.035], [9.416, 1.421, 23.797], [9.124, 2.218, 16.164], [2.415, 1.426, 23.804], [4.166, 2.722, 23.428], [5.916, 1.423, 23.795], [0.552, 6.389, 19.722], [7.771, 6.738, 19.353], [7.858, 3.465, 18.425], [2.416, 9.118, 23.841], [2.416, 3.871, 23.848], [4.247, 8.189, 16.927], [5.272, 5.573, 15.224], [9.412, 3.866, 23.846], [0.669, 9.445, 22.025], [4.158, 1.473, 21.842], [5.883, 2.694, 19.694], [2.414, 6.676, 23.788], [5.849, 0.106, 20.27], [7.664, 1.468, 21.84], [9.269, 5.549, 20.236], [4.234, 2.817, 17.739], [6.749, 8.539, 18.754], [6.97, 5.846, 17.78], [5.954, 3.997, 18.092], [0.698, 4.903, 18.337], [4.154, 6.721, 21.824], [0.393, 0.719, 16.281], [0.668, 7.968, 23.409], [5.918, 9.114, 23.836], [2.416, 0.064, 22.322], [7.666, 9.441, 22.018], [5.879, 5.62, 20.074], [2.342, 2.654, 19.426], [4.164, 9.446, 22.025], [3.816, 6.56, 16.059], [0.666, 2.721, 23.429], [4.168, 1.605, 19.569], [9.417, 6.671, 23.777], [0.719, 1.191, 19.768], [9.416, 5.302, 22.309], [2.415, 5.308, 22.313], [4.109, 6.487, 19.69], [9.422, 0.345, 20.296], [5.919, 3.868, 23.847], [1.06, 2.64, 16.905], [2.568, 0.199, 20.131], [5.914, 6.674, 23.775], [0.668, 1.473, 21.842], [7.666, 2.719, 23.425], [1.706, 7.48, 18.398], [2.07, 5.325, 16.099], [9.414, 9.112, 23.834], [2.834, 3.639, 13.655], [1.415, 2.18, 13.116], [9.417, 0.058, 22.318], [0.723, 0.06, 18.151], [7.664, 6.715, 21.821], [2.447, 3.841, 17.772], [7.26, 9.877, 16.634], [7.644, 0.652, 18.163], [7.998, 3.03, 13.914], [2.091, 9.333, 13.998], [9.35, 5.202, 16.406], [7.402, 5.854, 15.62], [4.646, 0.039, 18.204], [5.021, 3.623, 13.851], [6.881, 0.953, 15.319], [9.319, 9.966, 15.769], [0.333, 6.676, 16.779], [9.1, 6.963, 12.009], [1.77, 5.47, 13.8], [0.734, 0.852, 14.306], [0.088, 3.873, 13.525], [6.678, 3.509, 16.059], [2.035, 10.042, 16.06], [7.961, 7.923, 15.64], [9.888, 2.594, 19.311], [2.687, 9.377, 17.989]]}, "run_times": ["melt and quench of 2 cells with the learned potential PET-MAD, 64 runs (164 atoms): 2,050 to 5,884 s each on 4 vCPUs (AMD EPYC, Intel Xeon).", "r²SCAN relaxation in VASP, 128 runs (164 atoms): 921 to 14,231 s each on 16 vCPUs (AMD EPYC, Intel Xeon).", "HSE06 single point in VASP, 4 runs (164 atoms): 1,206 to 1,840 s each on 16 vCPUs (AMD EPYC)."]}